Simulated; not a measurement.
{"conductor": "Mo (bcc)", "boundary": "Σ9 (114)[1-10] symmetric tilt boundary", "disorientation_deg": 38.9, "guest": "Cu", "series": ["The resistance that guests add to the Σ9 (114)[1-10] symmetric tilt boundary of Mo (bcc)", "The resistance that Cu adds to conductors' grain boundaries"], "method": "Landauer transmission at zero bias between two semi-infinite perfect crystals, from plane-wave PAW DFT in our DFT code, in r²SCAN, PBEsol and LAK (the meta-GGA of Lebeda, Aschebrock and Kümmel), all on one structure. The junction's potential comes from a slab of 66 atoms, with about 15 Å or more of each crystal, k-points that span 38 Å or more, a Gaussian smearing of 0.1 eV and no search for lower electronic states. Each crystal's potential comes from a bulk run of its own. The plane waves fade out smoothly around 450 eV in r²SCAN, 360 eV in PBEsol and 570 eV in LAK. The conductance per area, G, is averaged over the electrons' energies at 300 K, with the atoms at rest, and is summed over 1,278 inequivalent k-points in r²SCAN, which the program refined. With G₁ and G₂ the perfect crystals' ballistic conductances, the specific resistance is 1/G − (1/G₁ + 1/G₂)/2, a formula that takes the arriving electrons' directions to be randomised. 1 fΩ m² is 10⁻¹⁵ Ω m². Those sizes and methods are of the cell with 4.75 guests per nm². The clean boundary has the same cutoffs, in its own repeat.", "structure_found_by": "The clean boundary is flat, ordered and at 0 K. 4,079 trials on interatomic potentials, ranked by the learned potential PET-MAD, proposed its forms. r²SCAN relaxed the best in a periodic bicrystal, whose boundaries are about 14 Å apart, and this is the lowest that ended soundly, or the simplest that ties with it. It was then set between two perfect crystals at r²SCAN's lattice, which were held at the offset of that bicrystal's grains, and r²SCAN relaxed the 20 Å between them again, in a slab with about 7 Å or more of each. At 1.19 guests per nm², a learned potential proposed the guest's sites, r²SCAN relaxed 6 of them, and the lowest sound one was taken. Each denser cell starts from that site in a smaller repeat, with no new search, so it needn't be the lowest form at its coverage, and whether it would form wasn't calculated. Every cell was relaxed as a bicrystal with guests at one of its two boundaries, whose grains could part and slide, and then between perfect crystals as the clean one was. The guests are an ordered array, and not a random one. The dilute guest had no moment over 0.1 μB, so no cell has spin.", "tests": "On 15 ordered grain boundaries in 11 conductors, 25 Å of each crystal in the slab changed the resistance by at most 0.5%. Relaxing a region about 10 Å thicker around each of those boundaries changed its resistance by at most 2%. As a second code, SIESTA with TBtrans repeated 200 of our smaller ordered boundaries in PBEsol, on the same structures and by the same formula. Of those, 95 had a guest, and 183 were drawn at random. It gave no result on 2 more. Our DFT code's whole resistance differed from SIESTA's by a median 1.3%, and by at most 20%. In seven null tests, in which the guest was the host's own atom in a shaken supercell, the resistance came within 1.5% of the clean boundary's, and our margin for a real change is twice that. Without the refined run, what the guests add in the main method moved by a median 0.2% of the clean boundary's resistance, and by at most 3%, in 51 cells of 19 cases. A null test at copper's coherent twin was then 3.6% off, so without that run the margin is 7% at a boundary that reflects under a tenth.", "lab_check": "We found no usable measurement of what a known amount of an impurity adds to a boundary's resistance. On elemental metals' clean boundaries this method missed its lab check, as in earlier studies, since real polycrystals resisted up to several times as much.", "the_dilute_site": {"about": "In r²SCAN, PBEsol and RPBE, on r²SCAN's structures, scaled to each method's lattice, at a fixed length and at 0 K. A negative energy favours the boundary over the guest's lowest site in the bulk. In 20 tests, twice the area moved such an energy by about 0.04 eV on average (3 to 6% of the mean size), and by 0.2 eV at most. The lab check above isn't of these energies.", "sort": "in place of Mo", "distance_from_the_boundary's_plane_A": 0.09, "segregation_energy_eV": {"r²SCAN": -1.08, "PBEsol": -1.01, "RPBE": -0.87}}, "by_coverage": [{"guests_per_nm2": 1.19, "guests'_spacing_along_their_rows_and_between_those_A": [8.9, 9.4], "doubts": ["Some of these results are doubtful; see the notes after them."], "results": {"r²SCAN": {"specific_resistance_fOhm_m2": 0.862, "conductance_per_fOhm_m2": 0.5968, "perfect_crystal's_ballistic_conductance_per_fOhm_m2": 1.23, "percent_of_channels_reflected": 51.5, "program's_estimate_of_the_k_sum's_error_in_the_conductance_percent": 0.7}, "PBEsol": {"specific_resistance_fOhm_m2": 0.822, "conductance_per_fOhm_m2": 0.6214, "perfect_crystal's_ballistic_conductance_per_fOhm_m2": 1.27, "percent_of_channels_reflected": 51.1, "program's_estimate_of_the_k_sum's_error_in_the_conductance_percent": 0.7}, "LAK": {"specific_resistance_fOhm_m2": 0.918, "conductance_per_fOhm_m2": 0.5675, "perfect_crystal's_ballistic_conductance_per_fOhm_m2": 1.18, "percent_of_channels_reflected": 52.1, "program's_estimate_of_the_k_sum's_error_in_the_conductance_percent": 0.9}}, "clean_boundary's_specific_resistance_fOhm_m2": {"r²SCAN": 0.891, "PBEsol": 0.839, "LAK": 0.959}, "added_resistance_fOhm_m2": {"r²SCAN": -0.028, "PBEsol": -0.017, "LAK": -0.041}, "added_as_percent_of_the_clean": {"r²SCAN": -3, "PBEsol": -2, "LAK": -4}, "agreement": "The change is within our margin of 3% in some of the methods.", "in_r²SCAN": {"guest's_neighbours_within_1.25_times_its_shortest_bonds_A": {"Mo": [2.52, 2.55, 2.63, 2.63, 2.64, 2.64, 2.65, 2.83, 2.84, 2.96, 2.96]}, "widening_over_the_clean_boundary_A": -0.08, "grains'_slide_from_the_start_A": 0.16, "largest_change_in_a_distance_under_3.5_A_from_the_start_A": 0.38, "guest's_Bader_charge_e": -0.67}, "notes_on_the_results": {"doubts": ["In r²SCAN and PBEsol and LAK this cell or the clean one lacks the second, refined self-consistent run, so their difference is less sure."]}}, {"guests_per_nm2": 2.37, "guests'_spacing_along_their_rows_and_between_those_A": [5.2, 8.1], "doubts": ["Some of these results are doubtful; see the notes after them."], "results": {"r²SCAN": {"specific_resistance_fOhm_m2": 0.824, "conductance_per_fOhm_m2": 0.6105, "perfect_crystal's_ballistic_conductance_per_fOhm_m2": 1.23, "percent_of_channels_reflected": 50.3, "program's_estimate_of_the_k_sum's_error_in_the_conductance_percent": 0.8}, "PBEsol": {"specific_resistance_fOhm_m2": 0.798, "conductance_per_fOhm_m2": 0.6301, "perfect_crystal's_ballistic_conductance_per_fOhm_m2": 1.27, "percent_of_channels_reflected": 50.3, "program's_estimate_of_the_k_sum's_error_in_the_conductance_percent": 0.8}, "LAK": {"specific_resistance_fOhm_m2": 0.868, "conductance_per_fOhm_m2": 0.584, "perfect_crystal's_ballistic_conductance_per_fOhm_m2": 1.18, "percent_of_channels_reflected": 50.7, "program's_estimate_of_the_k_sum's_error_in_the_conductance_percent": 0.7}}, "clean_boundary's_specific_resistance_fOhm_m2": {"r²SCAN": 0.891, "PBEsol": 0.839, "LAK": 0.959}, "added_resistance_fOhm_m2": {"r²SCAN": -0.067, "PBEsol": -0.042, "LAK": -0.091}, "added_as_percent_of_the_clean": {"r²SCAN": -7, "PBEsol": -5, "LAK": -9}, "agreement": "All 3 methods with a value have it lower the resistance, by 5% to 9%.", "in_r²SCAN": {"guest's_neighbours_within_1.25_times_its_shortest_bonds_A": {"Mo": [2.52, 2.55, 2.61, 2.62, 2.62, 2.64, 2.65, 2.79, 2.79, 2.96, 2.99]}, "widening_over_the_clean_boundary_A": -0.16, "grains'_slide_from_the_start_A": 0.14, "largest_change_in_a_distance_under_3.5_A_from_the_start_A": 0.47, "guest's_Bader_charge_e": -0.66}, "notes_on_the_results": {"doubts": ["In r²SCAN and PBEsol and LAK this cell or the clean one lacks the second, refined self-consistent run, so their difference is less sure."]}}, {"guests_per_nm2": 4.75, "guests'_spacing_along_their_rows_and_between_those_A": [4.5, 4.7], "doubts": ["Some of these results are doubtful; see the notes after them."], "results": {"r²SCAN": {"specific_resistance_fOhm_m2": 1.03, "conductance_per_fOhm_m2": 0.5428, "perfect_crystal's_ballistic_conductance_per_fOhm_m2": 1.23, "percent_of_channels_reflected": 55.9, "program's_estimate_of_the_k_sum's_error_in_the_conductance_percent": 0.8}, "PBEsol": {"specific_resistance_fOhm_m2": 0.989, "conductance_per_fOhm_m2": 0.5625, "perfect_crystal's_ballistic_conductance_per_fOhm_m2": 1.27, "percent_of_channels_reflected": 55.6, "program's_estimate_of_the_k_sum's_error_in_the_conductance_percent": 0.8}, "LAK": {"specific_resistance_fOhm_m2": 1.1, "conductance_per_fOhm_m2": 0.515, "perfect_crystal's_ballistic_conductance_per_fOhm_m2": 1.18, "percent_of_channels_reflected": 56.5, "program's_estimate_of_the_k_sum's_error_in_the_conductance_percent": 0.8}}, "clean_boundary's_specific_resistance_fOhm_m2": {"r²SCAN": 0.891, "PBEsol": 0.839, "LAK": 0.959}, "added_resistance_fOhm_m2": {"r²SCAN": 0.138, "PBEsol": 0.15, "LAK": 0.139}, "added_as_percent_of_the_clean": {"r²SCAN": 16, "PBEsol": 18, "LAK": 14}, "agreement": "All 3 methods with a value have it raise the resistance, by 14% to 18%.", "in_r²SCAN": {"guest's_neighbours_within_1.25_times_its_shortest_bonds_A": {"Mo": [2.49, 2.57, 2.58, 2.58, 2.62, 2.62, 2.66, 2.73, 2.78, 3.04, 3.04]}, "widening_over_the_clean_boundary_A": -0.29, "grains'_slide_from_the_start_A": 0.05, "largest_change_in_a_distance_under_3.5_A_from_the_start_A": 0.22, "guest's_Bader_charge_e": -0.63}, "notes_on_the_results": {"doubts": ["In r²SCAN and PBEsol and LAK this cell or the clean one lacks the second, refined self-consistent run, so their difference is less sure."]}}], "the_boundary": {"about": "In r²SCAN, for the clean boundary in the periodic bicrystal. A bond joins atoms within 3.8 Å. An atom is disturbed if its neighbours lie, as a root mean square, over a tenth of the shortest bond from their places in either grain.", "lattice_constants_A": [3.151, 3.151, 3.151], "energy_J_m2": 2.092, "excess_volume_A3_per_A2": 0.28, "repeat's_area_A2": 21.1, "the_boundary's_plane_is": "no mirror or glide plane", "disturbed_atoms_per_nm2": 28.5, "net_bonds_missing_per_nm2": 14.2, "shortest_distances_A": {"bicrystal": {"Mo–Mo": 2.55}, "bulk": {"Mo–Mo": 2.73}}}, "structure_at_4.75_guests_per_nm2": {"guest's_place_among_the_atoms_between_counted_from_0": 12, "repeat_in_the_plane_A": [[4.4559, 0.0, 0.0], [-2.2279, 4.7262, 0.0]], "lower_crystal": {"fills_the_heights_below_A": 3.947, "vectors_A": [[-4.4559, 0.0, 0.0], [-2.2279, -4.7262, 0.0], [2.2279, 2.1005, 0.7426]], "atoms_A": [["Mo", -1.115, 3.718, 6.546]]}, "atoms_between_A": [["Mo", 3.341, 2.141, 4.316], ["Mo", 1.113, 4.24, 5.056], ["Mo", 1.113, 1.615, 5.799], ["Mo", -1.115, 3.715, 6.534], ["Mo", 3.341, 1.084, 7.302], ["Mo", 1.113, 3.19, 8.031], ["Mo", 1.113, 0.567, 8.773], ["Mo", -1.115, 2.679, 9.485], ["Mo", 3.341, 0.024, 10.284], ["Mo", 1.113, 2.156, 10.991], ["Mo", -1.115, 4.231, 11.719], ["Mo", 3.341, 1.759, 12.337], ["Cu", 1.113, 1.159, 13.582], ["Mo", 1.113, 3.822, 13.686], ["Mo", 3.341, 1.44, 14.857], ["Mo", -1.115, 4.042, 15.377], ["Mo", 1.113, 1.978, 16.187], ["Mo", 1.113, 4.577, 16.913], ["Mo", -1.115, 2.503, 17.695], ["Mo", 1.113, 0.391, 18.394], ["Mo", 1.113, 3.024, 19.142], ["Mo", 3.341, 0.924, 19.885], ["Mo", -1.115, 3.554, 20.64], ["Mo", 1.113, 1.45, 21.373], ["Mo", 1.113, 4.076, 22.121], ["Mo", 3.341, 1.982, 22.863]], "upper_crystal": {"fills_the_heights_above_A": 23.229, "vectors_A": [[4.4559, 0.0, 0.0], [2.2279, 4.7262, 0.0], [-2.2279, -2.1005, 0.7426]], "atoms_A": [["Mo", 3.341, 0.938, 19.887]]}}, "run_times": ["r²SCAN relaxation between two leads, in our DFT code, 2 runs (44 atoms): 60 to 147 s each on 16 vCPUs (AMD EPYC, Intel Xeon).", "r²SCAN relaxation of a bicrystal and its third vector, in our DFT code (144 atoms): 338 s on 32 vCPUs (Intel Xeon).", "r²SCAN relaxation of a bicrystal and its third vector, in our DFT code (144 atoms): 19 s on one H200.", "r²SCAN relaxation between two leads, in our DFT code, 2 runs (88 to 176 atoms): 127 to 707 s each on 32 vCPUs (AMD EPYC, AMD EPYC 9755).", "r²SCAN transmission in our DFT code (264 atoms): 292 s on one H100.", "PBEsol transmission in our DFT code (264 atoms): 312 s on one H100.", "LAK transmission in our DFT code (264 atoms): 394 s on one H100.", "r²SCAN transmission in our DFT code, 2 runs (66 atoms): 941 to 1,534 s each on 16 vCPUs (Intel Xeon).", "PBEsol transmission in our DFT code, 2 runs (66 atoms): 440 to 1,616 s each on 16 vCPUs (AMD EPYC).", "LAK transmission in our DFT code, 2 runs (66 atoms): 818 to 1,458 s each on 16 vCPUs (AMD EPYC).", "r²SCAN relaxation of a bicrystal and its third vector, in our DFT code, 4 runs (36 to 72 atoms): 40 to 255 s each on 16 vCPUs (AMD EPYC, Intel Xeon).", "r²SCAN transmission in our DFT code (132 atoms): 1,865 s on 32 vCPUs (AMD EPYC).", "PBEsol transmission in our DFT code (132 atoms): 1,289 s on 32 vCPUs (AMD EPYC).", "LAK transmission in our DFT code (132 atoms): 5,841 s on 32 vCPUs (Intel Xeon)."]}